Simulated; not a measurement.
{"step": "Si–H + H in a bond of the channel → bare Si + H₂, in a cell of charge +1", "site": "a dangling bond on Si, backed by three Si (a model of the Pb1 centre)", "place": "1.0 Å into the Si from interface 2, Si(001) under Si₄O₅N₂", "stack": "Si₄O₅N₂ on Si(001)", "series": ["H that takes the H off one passivated site (at H122, a dangling bond on Si, backed by three Si (a model of the Pb1 centre)) in a stack of Si₄O₅N₂ on Si(001), by that H", "the step X–H + H in a bond of the channel → bare X + H₂, in a cell of charge +1 (X is the site's own atom), at the dangling bonds in a stack of Si₄O₅N₂ on Si(001)"], "model": "The clean cell has 236 atoms and is 11.5 × 11.5 Å in the plane. It repeats 18 Å of Si and 11 Å of amorphous Si₄O₅N₂, with no vacuum. In the plane the Si has r²SCAN's lattice constant (a = 5.444 Å). The film is one small, fully bonded network of about 2.4 g/cm³, which stands in for the glass. The channel's atoms with one, two and three bonds to O or N number 4, 4 and 1 at interface 1, and 4, 5 and 3 at interface 2. The cell is one of 48 networks that were annealed by switching bonds under a model of springs, with six H atoms on chosen sorts of site. The learned potential PET-MAD relaxed the lowest, and r²SCAN chose among eight for a low energy, a clean gap, a small field in the channel and a usual density. The cell was aged until 47 anneals and pushes with PET-MAD proposed nothing that r²SCAN put 0.01 eV lower. r²SCAN then relaxed its atoms and its period. A real interface has many local structures, and this is only one.", "method": "Plane-wave PAW DFT in our DFT code, with waves that fade out about a cutoff of 510 eV and end at 561, the one k-point (¼, ¼, ¼) and 0.01 eV of Gaussian smearing. A model of springs sketched routes for this step, with its possible partners and the sides from which they meet. A learned potential followed those, and proposed 2 routes. The meta-GGA r²SCAN took a single point at each one's top, and relaxed the ends of each, with all atoms free in a fixed lattice. It ran a climbing-image nudged elastic band of five inner images on 2 of them, and the one with about the lowest top is given, with a preference for the named bonds and for low ends. The screened hybrid HSE06 then relaxed that route's ends and band again. The values in the double range-separated hybrid HISS are single points on HSE06's structures. A charge's periodic images are removed by this study's own solution of Komsa and Pasquarello's model for layered dielectrics. A band edge is the bulk's in the same functional, lined up by the potential in its layer. Every functional's start, top and end were solved with a search for lower electronic states. This is one step at one site of one model, and another mechanism can be lower. The energies have no vibrations, tunnelling or temperature.", "known_errors": "Against 10 measured activation energies of H₂'s reaction with dangling bonds and of the H's loss, with zero-point terms, HSE06 was 0.35 eV off on average (16% of their size). That missed our marks, but beat predicting no change between like cases. The others' mean misses were: HISS 0.36 eV (17%), r²SCAN 0.39 eV (18%). At the Si and Ge of a channel, its barriers counted from H₂ in the gas were on average 0.33 eV too low (21%), and its energies to free an H atom 0.48 eV too high (18%). Some of the measured barriers count from H₂ dissolved in the oxide, which could move that first error by 0.1 eV (6%) either way. Those are all in Si, SiGe, SiC or SiO₂, and no other material's, passivant's or step's energy was checked. In 162 cases drawn at random, a wider search from another seed found a top over 0.1 eV lower in r²SCAN for 11, by up to 1.05 eV (65% of its barrier). In 124 cases, VASP's r²SCAN barrier on the same structures differed by 0.01 eV on average (0.9%). A site alone was relaxed once from the clean stack's structure, with no search for lower forms. ", "notes": ["In HSE06 and r²SCAN the end's H₂ is stretched, so it is bound to the site and not free.", "In r²SCAN another route's start, with the reactants placed otherwise, lies 0.21 eV under this one's, so the barrier from there is that much higher."], "conventions": "The reaction energy is the end's less the start's. Each is this route's own local minimum, with the reactants or the products side by side, and their lowest form can lie well under it. Atoms keep their numbers in the clean stack, but for added ones and the site's own H, which follow those, and z runs across the layers. Each near atom is given in one periodic image, so a bond may cross the cell's edge. An IAO charge is an atom's charge in our DFT code's intrinsic atomic orbitals. This thin cell's gap is wider than the bulk's, so it can hold a carrier on atoms that it would leave in a thick layer.", "bonds_in_HSE06": {"broken": ["Si2–H237", "Si10–H238"], "formed": ["Si2–Si10", "H237–H238"]}, "barrier_eV": {"HSE06": 0.59, "HISS": 0.74, "r²SCAN": 0.55}, "reverse_barrier_eV": {"HSE06": 0.49, "HISS": 0.58, "r²SCAN": 0.42}, "reaction_energy_eV": {"HSE06": 0.1, "HISS": 0.17, "r²SCAN": 0.12}, "eV over the neutral dangling bond alone, H₂ in the gas and a hole at the valence edge of Si": {"start": {"HSE06": -0.12, "HISS": -0.37, "r²SCAN": 0.17}, "top": {"HSE06": 0.47, "HISS": 0.37, "r²SCAN": 0.71}, "end": {"HSE06": -0.02, "HISS": -0.21, "r²SCAN": 0.29}}, "agreement_of_the_functionals": {"spread_of_the_barrier": "0.19 eV, or 32% of HSE06's barrier", "all_give_the_reaction_energy_one_sign": true}, "paths": {"HSE06": {"distance_along_it_angstrom": [0.0, 0.35, 0.77, 1.16, 1.53, 1.95, 2.39], "uncorrected_energy_eV": [0.0, 0.02, 0.24, 0.58, 0.3, 0.13, 0.08], "lengths_angstrom": {"Si2–Si10": [2.89, 2.76, 2.53, 2.42, 2.34, 2.32, 2.32], "Si2–H237": [1.47, 1.47, 1.48, 1.57, 1.76, 1.88, 1.89], "Si10–H238": [1.62, 1.6, 1.65, 1.95, 2.32, 2.66, 2.91], "Si19–H238": [3.07, 3.18, 3.29, 3.52, 3.79, 4.05, 4.22], "H237–H238": [2.12, 2.0, 1.61, 1.14, 0.83, 0.79, 0.79]}}, "r²SCAN": {"distance_along_it_angstrom": [0.0, 0.42, 0.82, 1.25, 1.61, 2.0, 2.4], "uncorrected_energy_eV": [0.0, 0.02, 0.19, 0.54, 0.32, 0.16, 0.11], "lengths_angstrom": {"Si2–Si10": [2.91, 2.75, 2.51, 2.41, 2.34, 2.32, 2.32], "Si2–H237": [1.47, 1.47, 1.48, 1.58, 1.75, 1.88, 1.92], "Si10–H238": [1.62, 1.61, 1.64, 1.97, 2.33, 2.66, 2.87], "Si19–H238": [3.07, 3.21, 3.3, 3.55, 3.81, 4.06, 4.22], "H237–H238": [2.12, 2.0, 1.65, 1.13, 0.83, 0.79, 0.79]}}}, "hydrogen's_vibrations_in_r²SCAN": {"moving_atoms_with_all_others_held": ["H237", "H238"], "harmonic_modes_per_cm": {"start": [330, 547, 706, 1045, 1873, 2292], "top": ["1074i", 536, 650, 854, 1651, 1878], "end": [329, 476, 515, 675, 1027, 3627]}, "zero_point_energy_to_add_eV": {"barrier": {"H": -0.076, "D": -0.054}, "reverse_barrier": {"H": -0.067, "D": -0.047}, "reaction_energy": {"H": -0.009, "D": -0.006}}}, "rates": {"about": "Estimates as (kT/h) exp(−barrier/kT), with any zero-point term above, and with no entropy or tunnelling. They are for atoms that already lie as at that end, so the supply of a reactant isn't in them. A barrier under 0.15 eV has none, nor has a path with no top between its ends, or an end that is held or that lies over a dip. The isotope ratio is from the harmonic partition functions of the modes above. An error of 0.1 eV is a factor of 18 at 125 °C, and of 6 at 400 °C.", "forward at 125 °C": {"log10_per_second": {"HSE06": 6.4, "HISS": 4.5, "r²SCAN": 6.9}, "spread_in_decades": 2.4, "rate_over_that_with_D_for_every_moving_H": 2.2}, "forward at 400 °C": {"log10_per_second": {"HSE06": 9.3, "HISS": 8.2, "r²SCAN": 9.6}, "spread_in_decades": 1.4, "rate_over_that_with_D_for_every_moving_H": 1.8}, "reverse at 125 °C": {"log10_per_second": {"HSE06": 7.6, "HISS": 6.4, "r²SCAN": 8.5}, "spread_in_decades": 2.1, "rate_over_that_with_D_for_every_moving_H": 2.4}, "reverse at 400 °C": {"log10_per_second": {"HSE06": 10.0, "HISS": 9.3, "r²SCAN": 10.5}, "spread_in_decades": 1.2, "rate_over_that_with_D_for_every_moving_H": 2.0}}, "electrons_in_HSE06": {"gap of Si, eV": 1.13, "start": {"iao_charges": {"H237": -0.05, "H238": -0.06, "Si2": 0.23, "Si10": 0.1, "Si19": -0.01}, "localised orbitals over the valence edge of Si": [{"eV": 1.39, "spin": "both", "filling": 0.0, "largest_shares": {"Si10": 0.1, "Si2": 0.07, "H238": 0.05, "Si4": 0.04}}]}, "top": {"iao_charges": {"H237": 0.03, "H238": 0.15, "Si2": 0.09, "Si10": -0.08, "Si19": -0.01}, "localised orbitals over the valence edge of Si": [{"eV": 1.39, "spin": "both", "filling": 0.0, "largest_shares": {"Si2": 0.07, "H238": 0.07, "Si11": 0.07, "Si4": 0.05}}]}, "end": {"iao_charges": {"H237": 0.12, "H238": 0.1, "Si2": 0.14, "Si10": -0.11, "Si19": -0.01}}}, "ends_in_HSE06": {"start": [{"atom": "H237", "bonds_angstrom": {"Si2": 1.468}}, {"atom": "H238", "bonds_angstrom": {"Si2": 1.593, "Si10": 1.621}, "bond_angles_degrees": [128.0]}, {"atom": "Si2", "bonds_angstrom": {"H237": 1.468, "H238": 1.593, "Si11": 2.311, "Si3": 2.328}, "bond_angles_degrees": [87.5, 102.0, 111.7, 115.4, 118.0, 119.4]}, {"atom": "Si10", "bonds_angstrom": {"H238": 1.621, "Si19": 2.304, "Si22": 2.307, "Si4": 2.308}, "bond_angles_degrees": [87.1, 101.4, 110.5, 111.6, 117.6, 122.8]}, {"atom": "Si19", "bonds_angstrom": {"Si10": 2.304, "Si29": 2.346, "Si16": 2.364, "Si31": 2.366}, "bond_angles_degrees": [96.6, 106.2, 109.9, 110.1, 115.5, 116.4]}], "end": [{"atom": "H237", "bonds_angstrom": {"H238": 0.793}}, {"atom": "H238", "bonds_angstrom": {"H237": 0.793, "Si2": 1.811}, "bond_angles_degrees": [82.9]}, {"atom": "Si2", "bonds_angstrom": {"H238": 1.811, "Si11": 2.311, "Si10": 2.318, "Si3": 2.351}, "bond_angles_degrees": [88.6, 105.4, 110.7, 112.6, 113.1, 123.3]}, {"atom": "Si10", "bonds_angstrom": {"Si4": 2.309, "Si19": 2.317, "Si2": 2.318, "Si22": 2.323}, "bond_angles_degrees": [95.0, 106.4, 107.6, 113.4, 115.8, 118.2]}, {"atom": "Si19", "bonds_angstrom": {"Si10": 2.317, "Si29": 2.344, "Si31": 2.36, "Si16": 2.366}, "bond_angles_degrees": [102.5, 104.5, 109.3, 109.6, 114.9, 115.1]}]}, "near_atoms_in_HSE06_angstrom": {"start": {"H238": [-0.04, -0.01, 0.64], "H237": [0.24, -1.22, -1.08], "Si2": [0.72, -1.37, 0.3], "Si10": [0.14, 0.93, 1.95], "O233": [-2.24, -1.44, -0.48], "Si4": [0.21, 2.73, 0.5], "O219": [-1.23, 2.62, -0.3], "O230": [1.65, 2.56, -0.27], "Si3": [3.03, -1.19, 0.03], "O214": [-1.73, -0.29, -2.77], "O232": [3.28, -0.29, -1.26], "Si172": [-2.17, -1.69, -2.09], "O208": [0.71, -1.14, -3.3], "Si19": [-1.92, 0.72, 2.95], "O195": [1.85, 1.14, -2.83], "Si11": [0.15, -3.26, 1.49], "Si22": [2.12, 0.77, 3.12], "Si16": [-3.63, 0.85, 1.32], "N133": [-1.1, -2.96, -2.52], "Si166": [1.1, 0.29, -3.97], "Si159": [0.25, -2.67, -3.57], "O121": [3.53, -2.71, -0.02], "Si29": [-1.84, -1.25, 4.22], "Si23": [2.04, -3.21, 2.91], "O228": [1.38, -3.74, -3.11], "Si31": [-1.83, 2.74, 4.18]}, "top, those over 0.1 Å from the start": {"H238": [0.0, 0.0, 0.0], "H237": [0.18, -0.81, -0.78], "Si2": [0.77, -1.28, 0.6], "Si10": [0.17, 0.73, 1.8]}, "end, those over 0.1 Å from the start": {"H238": [-0.2, -0.61, -0.7], "H237": [0.43, -0.88, -1.11], "Si2": [0.75, -1.19, 0.73], "Si10": [0.17, 0.76, 1.84], "O232": [3.16, -0.31, -1.28], "O208": [0.75, -1.13, -3.19]}}, "other_routes_in_r²SCAN": ["Its top lies 0.07 eV over the given one's."], "run_times": ["r²SCAN relaxation in our DFT code (236 atoms): 60 s on 16 vCPUs (AMD EPYC).", "r²SCAN single point with a search for lower states in our DFT code, 5 runs (235 to 237 atoms): 93 to 136 s each on 16 vCPUs (AMD EPYC, Intel Xeon).", "sketches of the reaction's routes from a model of springs: 5 s on 2 vCPUs (AMD EPYC).", "searches for saddles and their ends with a learned potential, and not DFT (237 atoms): 53 s on one shared H100.", "r²SCAN single point in our DFT code, 2 runs (237 atoms): 27 to 84 s each on 16 vCPUs (AMD EPYC, Intel Xeon).", "r²SCAN relaxation of a reaction's end in our DFT code, 5 runs (235 to 237 atoms): 70 to 206 s each on 16 vCPUs (AMD EPYC, Intel Xeon).", "r²SCAN elastic band in our DFT code, 2 runs (237 atoms): 775 to 888 s each on 16 vCPUs (Intel Xeon).", "HSE06 relaxation in our DFT code (236 atoms): 245 s on 16 vCPUs (AMD EPYC).", "HSE06 single point with a search for lower states in our DFT code, 5 runs (235 to 237 atoms): 26 to 30 s each on one H200.", "HSE06 relaxation of a reaction's end in our DFT code (237 atoms): 433 s on 16 vCPUs (Intel Xeon).", "HSE06 relaxation of a reaction's end in our DFT code, 2 runs (235 to 237 atoms): 14 to 20 s each on one H200.", "HSE06 elastic band in our DFT code (237 atoms): 59 s on one H200.", "HISS single point with a search for lower states in our DFT code, 5 runs (235 to 237 atoms): 42 to 52 s each on one H200.", "r²SCAN displacements of hydrogen in our DFT code, 3 runs (237 atoms): 201 to 278 s each on 16 vCPUs (AMD EPYC, Intel Xeon)."]}